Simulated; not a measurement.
{"formula": "SmFeSi", "space_group": "P4/nmm", "property": "a calculation that gave no result", "of": {"calculation": "the spins' linear response", "settings": {"transition": "Néel", "functional": "r2SCAN"}}, "method": {"name": "the spins' linear response, for the crystal as relaxed in r²SCAN", "program": "our DFT code"}, "notes": ["The remaining notes are on the crystal's structure and ground state.", "Sm is calculated as trivalent, with its 4f electrons held in the core, so their moment and levels are left out. Its PAW file is pslibrary's, regenerated with an added f projector that was set by agreement with VASP.", "r²SCAN puts the magnetic metals Cr, Fe and Co too low in energy beside many of their compounds, so one that has been made can seem unstable, most of all where that element is among its competing phases.", "r²SCAN can give a metal moments that are too large, or that the real one lacks, and can choose the wrong order."], "caution": "The crystal's structure or ground state is in some doubt; see the notes after the results.", "structure": {"origin_choice": 2, "cell": {"a": 4.124, "c": 6.71}, "sites": [["Sm", "2c", 0.25, 0.25, 0.3228], ["Fe", "2a", 0.75, 0.25, 0], ["Si", "2c", 0.25, 0.25, 0.8117]], "relaxed_in": "r²SCAN", "starting_structure": "a calculated one from the Materials Project"}, "ground_state": {"method": "r²SCAN", "program": "our DFT code", "energy_above_hull_meV_per_atom": 62, "magnetic_order_without_4f_moments": "antiferromagnetic"}, "notes_on_the_results": {"notes": ["The calculation in r²SCAN gave no ordering temperature. The response couldn't be completed, as happens where a moment dies on the finer mesh or the state is unstable, so there are no values.", "The remaining notes are on the crystal's structure and ground state.", "In its magnetic order, a distortion strains the crystal by up to 0.7%, which is averaged out in the structure that is given."]}, "run_times": {"this_calculation": ["Our DFT code, r²SCAN single point (12 atoms, 72 k-points, spin-polarised, light settings): 11 s on 4 vCPUs (AMD EPYC).", "Our DFT code, r²SCAN single point with exchange couplings, stopped by an error (12 atoms, 432 k-points, spin-polarised): 4.8 min on 16 vCPUs (AMD EPYC).", "Together these used 78 vCPU-minutes."]}}